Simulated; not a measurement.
{"formula": "Ca3Ti2O7", "space_group": "I4/mmm", "property": "surface energy and band edges", "of": {"face": "(0 0 1)", "terminations": ["CaO, with TiO2 at 1.94 Å beneath it as cut", "TiO2, with Ca at 1.67 Å beneath it as cut"]}, "method": {"name": "r²SCAN on a slab, with HSE06 for the band edges that are marked so", "program": "dft", "known_error": "In our tests on ten faces, ionisation energies were on average 0.4 eV off in HSE06 and 0.8 in r²SCAN, and up to 1.1 and 1.7 too low (MgO), and seven faces' affinities 0.3 and 0.4 eV off on average, and up to 0.9 and 1.2; the surface energy is untested."}, "notes": ["The band edges are the crystal's own, and leave out the face's states in the gap, which either side may hold.", "The cut breaks 27.1 Ca–O (2.72 Å) and 6.8 Ti–O (1.96 Å) bonds per nm², for the two new faces together.", "The slab's two sides differ, so its energy and stress are their means, and any pair of numbers is in the order of the terminations.", "The slab is bare and stoichiometric. A learned potential (PET-OMat) chose its cut and starting positions, from which r²SCAN relaxed it, with its middle held. A reconstruction may have been missed.", "The remaining notes are on the crystal's structure and ground state.", "The gap in r²SCAN is typically 20 to 30% too narrow, by our tests."], "structure": {"cell": {"a": 3.842, "c": 19.48}, "sites": [["Ca", "2a", 0, 0, 0], ["Ca", "4e", 0, 0, 0.1851], ["Ti", "4e", 0, 0, 0.3993], ["O", "2b", 0, 0, 0.5], ["O", "4e", 0, 0, 0.3003], ["O", "8g", 0, 0.5, 0.0987]], "relaxed_in": "r²SCAN", "starting_structure": "a guess, made by putting other elements into another crystal's structure, and relaxing or resizing it with learned potentials", "slab": {"atoms": 36, "thickness_A": 29.2, "surface_cell": {"a": 3.84, "b": 3.84, "gamma": 90.0}}}, "values": {"mean_surface_energy_J_per_m2": 1.09, "ionisation_energy_eV": [4.7, 6.2], "electron_affinity_eV": [2.4, 3.9], "ionisation_energy_hse06_eV": [5.35, 6.85], "electron_affinity_hse06_eV": [1.96, 3.45], "filled_surface_states_above_valence_top_eV": 0.32, "empty_surface_states_below_conduction_bottom_eV": 0.14, "mean_tensile_surface_stress_averaged_over_directions_N_per_m": 1.6, "outer_atoms_move_out_from_slab_middle_A": [{"Ca": -0.24, "O": 0.05}, {"Ti": -0.16, "O": -0.08}]}, "ground_state": {"method": "r²SCAN", "program": "dft", "energy_above_hull_meV_per_atom": 47, "magnetic_order": "none"}, "notes_on_the_results": {"notes": ["Another cut of this face gives 1.05 J/m².", "The remaining notes are on the crystal's structure and ground state.", "Another structure of this formula, one from the Materials Project in space group Cmc2_1, lies 36 meV per atom below the crystal."]}, "run_times": {"this_property": ["The learned potential PET-OMat, first guess at the structure, which DFT may not use (12 atoms): 9 s on 4 vCPUs (AMD EPYC).", "The learned potential PET-OMat, screening and relaxations of candidate slabs, 4 runs (at most 128 atoms): from 60 s (1 face) to 12 min (14 faces) on 16 vCPUs, summing to 17 min.", "r²SCAN single point, 11 runs: from 9 s (12 atoms, 108 k-points) to 84 s (36 atoms, 36 k-points, cell with vacuum) on 4 vCPUs (Intel Xeon), summing to 7.1 min.", "r²SCAN single point, 4 runs (cell with vacuum): from 37 s (72 atoms, 12 k-points) to 67 s (144 atoms, 6 k-points) on 16 vCPUs, summing to 3.3 min.", "r²SCAN relaxation in a fixed cell, 8 runs (cell with vacuum): from 10 s (24 atoms, 25 k-points, 5 steps) to 1.7 min (144 atoms, 5 k-points, 9 steps) on 16 vCPUs, summing to 4.1 min.", "r²SCAN single point with band energies, 4 runs (cell with vacuum): from 12 s (36 atoms, 36 k-points, bands at 23 k-points) to 2.3 min (144 atoms, 6 k-points, bands at 15 k-points) on 16 vCPUs (AMD EPYC), summing to 4.3 min.", "r²SCAN single point with band energies, 2 runs (12 atoms, bands at 1 k-point): 6 s (64 k-points) and 7 s (72 k-points) on 4 vCPUs (Intel Xeon).", "HSE06 single point, 4 runs: from 12 s (12 atoms, 72 k-points) to 2.3 min (72 atoms, 4 k-points, cell with vacuum) on 16 vCPUs, summing to 3.3 min.", "Together these used 9.1 vCPU-hours.", "These runs were for 4 cuts of its faces together."]}}